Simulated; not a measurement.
{"formula": "Fe5Sn", "space_group": "C2/m", "property": "Mössbauer parameters", "of": {"nucleus": "119Sn"}, "method": {"name": "r²SCAN", "program": "dft", "known_error": "In our tests its isomer shifts missed 27 measured ones by 0.12 mm/s on average, and its splittings were typically a quarter off, and too large for tin(II)."}, "notes": ["The parameters are for atoms at rest. Velocities are for the γ ray of 23.87 keV. The splitting has the sign of eQVzz, for the excited level's tabulated quadrupole moment Q of −132 mb (Stone, IAEA, INDC(NDS)-0833, 2021).", "The hyperfine field rests on the calculated magnetic order, leaves out its orbital and dipolar parts, and isn't given as a value. At Sb in Pd₂MnSb it was 15% too large (Phys. Rev. C 13, OSTI 7362589).", "The isomer shift is against CaSnO₃ or SnO₂, from the density at the nucleus by a straight line that is fitted to the measured shifts of 27 sites. How well it ranks similar crystals hasn't been tested.", "Spin–orbit coupling is left out, which can move the gradients at and beside Sn. In our tests it moved some heavy elements' by next to nothing, and Bi's in Bi₂Se₃ by over half.", "The gradients are those of the magnetic state, whose order, uneven filling of the orbitals or slight distortion can give a site a gradient or an asymmetry that the structure's symmetry forbids.", "The remaining notes are on the crystal's structure and ground state.", "r²SCAN puts the magnetic metals Cr, Fe and Co too low in energy beside many of their compounds, so one that has been made can seem unstable, most of all where that element is among its competing phases. r²SCAN puts grey tin, the reference for Sn, about 0.1 eV per atom too far below white tin, the metal (against the real difference in Mehl et al., arXiv:2010.07168). So a metal's formation energy can be about 0.1 eV too high for each Sn atom, as our fit to measured intermetallics also finds, with a wide scatter. That changes its energy above the hull only where elemental Sn is a competing phase.", "r²SCAN can give a metal moments that are too large, or that the real one lacks, and can choose the wrong order."], "structure": {"cell": {"a": 8.914, "b": 4.179, "c": 5.203, "beta": 125.72}, "sites": [["Fe", "2a", 0, 0, 0], ["Fe", "4i", 0.3225, 0, 0.1401], ["Fe", "4i", 0.3449, 0, 0.6675], ["Sn", "2c", 0, 0, 0.5]], "relaxed_in": "r²SCAN", "starting_structure": "a calculated one from the Alexandria database"}, "values": {"sites": {"Sn": {"isomer_shift_mm_per_s": 1.35, "quadrupole_splitting_mm_per_s": 0.19, "Vzz_1e21_V_per_m2": -2.23, "asymmetry": 0.29, "Vzz_axis": "towards a neighbouring Fe", "contact_hyperfine_field_T": null}}}, "ground_state": {"method": "r²SCAN", "program": "dft", "energy_above_hull_meV_per_atom": 35, "magnetic_order": "ferromagnetic"}, "notes_on_the_results": {"notes": ["At Sn the calculation gives a contact hyperfine field of +6.0 T, counted as positive along the crystal's net spin moment.", "By Löwdin's projections, Sn's valence shell holds 1.43 s and 3.45 p electrons, of which the p orbital along the axis of Vzz holds 1.15 electrons, and the two across it 1.15 each on average. These counts move charge from anions to cations, so they compare only between sites with like neighbours, and to about 0.03 electron. In our tests an imbalance of under 0.2 electron followed the gradient poorly. In a few test crystals an s electron was worth about +3.6 mm/s of shift, and a p electron −0.4."]}, "run_times": {"this_property": ["r²SCAN single point with electric field gradients, 2 runs (6 atoms, spin-polarised): 74 s (2,400 k-points) and 2.8 min (5,184 k-points) on 16 vCPUs (AMD EPYC).", "r²SCAN single point (6 atoms, 1,152 k-points, spin-polarised): 59 s on 16 vCPUs (AMD EPYC).", "Together these used 80 vCPU-minutes."]}}